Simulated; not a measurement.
{"formula": "Ba6Te3SeS2", "space_group": "C2/m", "property": "point defect", "of": {"defect": "Ce on Ba's site", "site": ["Ba", "4i", 0.2376, 0, 0.729]}, "method": {"name": "r²SCAN+rVV10 supercell at one k-point, searched from several starting structures in PBEsol, corrected for its size, and set against HSE06's band edges", "program": "VASP 6.6.1, with our DFT code for the band edges and the permittivity, and pydefect 0.10.1 for the correction", "known_error": "Levels of a 4f shell weren't checked against measurement, but in r²SCAN Eu's lay 1.1 and 2.9 eV nearer the valence band, in two crystals, than an empirical model of spectra puts them; formation energies were 0.5 eV off for Schottky and Frenkel pairs, nearly all in halides, and a like calculation of neutral oxygen vacancies was 0.8 eV off."}, "notes": ["Charges from +2 to −2 were calculated, in a supercell of 48 atoms whose images lie 12.6 Å apart. There, at one mean-value k-point, away from Γ, VASP relaxed 20 defect structures with PBEsol, and then, with r²SCAN+rVV10, the best at each charge that the defect held. A relaxation stops, often at its first step in the second functional, once it is predicted to gain under 4 meV more in the first or 8 meV in the second, and that gain is counted. One that runs out of steps may have up to 50 meV left. The size correction (after Kumagai and Oba) uses a static permittivity of 12.1 to 12.3 by axis. Of two sites it is on the one that is lowest at a charge of +2, by 0.01 eV in PBEsol. Its other charges were started only there, and on another site its levels may differ.", "Only the nearest neighbours are listed, so longer bonds may be left out.", "The remaining notes are on the crystal's structure and ground state.", "The gap in r²SCAN+rVV10 is typically 20 to 30% too narrow, by our tests.", "With spin–orbit coupling a gap in r²SCAN+rVV10 is usually too narrow, so it needn't be nearer the real one than the gap without."], "caution": "Some of these results are doubtful; see the notes after them.", "structure": {"cell": {"a": 8.233, "b": 14.259, "c": 8.277, "beta": 109.37}, "sites": [["Ba", "4i", 0.2376, 0, 0.729], ["Ba", "8j", 0.246, 0.3306, 0.73], ["Te", "2a", 0, 0, 0], ["Te", "4g", 0, 0.3351, 0], ["Se", "2d", 0, 0.5, 0.5], ["S", "4h", 0, 0.167, 0.5]], "relaxed_in": "r²SCAN+rVV10", "starting_structure": "a calculated one from the Alexandria database"}, "values": {"stable_charges": null, "transition_levels": null, "formation_energy_with_fermi_level_at_valence_band_top_eV": null, "formation_energy_with_fermi_level_in_mid_gap_eV": null}, "ground_state": {"method": "r²SCAN+rVV10", "program": "our DFT code", "energy_above_hull_meV_per_atom": 26, "magnetic_order": "none"}, "notes_on_the_results": {"notes": ["The band edges are HSE06's, by our DFT code, 2.3 eV apart. Aligned by the mean electrostatic potential, HSE06's valence-band top lies 0.28 eV below r²SCAN+rVV10's, and its conduction-band bottom 0.24 eV above r²SCAN+rVV10's, whose gap is 1.83 eV with the supercell's settings. These values leave out spin–orbit coupling, which narrows the ground state's gap by 0.23 eV. Unless it is said below, a deep level stays put while those edges move, so its depth changes by that edge's shift.", "The defect's levels aren't settled, since at a charge of −1 and −2 a run didn't finish or didn't settle.", "The study goes on without counting those runs of the defect, so none of the numbers below is settled. That leaves no calculated state at a charge of −1, though one there may be stable. It may lie far lower, so any formation energy below may be far too high, and any charge beyond those that were calculated is a guess. As the Fermi level rises through the gap, the defect's charge goes from +2 to +1, then 0. (+2/+1) lies 0.22 eV above the valence-band top and 2.13 eV below the conduction-band bottom. (+1/0) isn't settled: at a charge of 0, a further electron may well be held like the one before it, but this method can't show by how much. It isn't known whether the defect can turn negative.", "At a charge of +2, it has 2 S at 2.80 Å, 1 Se at 2.97 Å and 3 Te at 3.18 to 3.22 Å, where Ba had 2 S at 3.26 Å, 1 Se at 3.31 Å and 3 Te at 3.43 to 3.47 Å. At a charge of +1, with one unpaired electron and 96% of the atoms' spin on one Ce, it has 2 S at 2.92 Å, 1 Se at 3.08 Å and 3 Te at 3.27 to 3.33 Å, where Ba had 2 S at 3.26 Å, 1 Se at 3.31 Å and 3 Te at 3.43 to 3.47 Å.", "Formation energy, not settled: −0.42 eV with the Fermi level in mid-gap (−1.82 eV at the valence-band top and 0.72 eV or less at the conduction-band bottom), under the conditions of growth that favour the defect most, with chemical potentials, counted from the elements at 0 K, of 0.00 eV for Ce and −0.20 eV for Ba, in equilibrium with solid BaS from the Materials Project and solid CeS from the Materials Project. Where the energy is below zero, the defect would form until it had moved the Fermi level. These energies put the crystal 26 meV per atom above its competing phases of other formulas, which is within the functional's error, so it is taken as level with them, which narrows the chemical potentials' range or fixes them.", "At a charge of +2 the defect can capture an electron from the conduction-band bottom, which frees 2.13 eV. Its luminescence isn't settled, since its levels aren't, so these numbers are only for information. The atoms then move, by 2.6 amu^½ Å in mass-weighted distance, and give 0.38 eV to phonons, so the emission peaks at 1.74 eV. Of that relaxation, 0.17 eV is the correction for the cell's size, mostly for the ions' polarisation beyond it. The motion and its forces are only those within the cell. By the forces that set off that motion, the phonons' mean energy is 23 meV, and so the Huang–Rhys factor is 17. That makes the band 0.22 eV wide at half its height in the cold, and 0.34 eV at 300 K. The two states' parabolas cross 2.0 eV up, which is the classical barrier to capture without light. Any error in HSE06's gap passes into these energies.", "At a charge of +2, −1 and −2 at least one starting structure didn't settle, or rearranged the whole cell, and is left out. Where Ce has a partly filled d or f shell, its levels are less sure, since r²SCAN misplaces such a shell. Spin–orbit coupling is left out, though it is strong in the f shell of Ce. That near the valence-band top, and at so high a charge, (+2/+1) may not lie in the gap at all, given the error of the correction for the cell's size.", "These further numbers aren't settled. By r²SCAN+rVV10's own states, at +2, +1, 0 and −2, (+1/0) lies 0.05 eV inside the conduction band."]}, "run_times": {"this_property": ["Our DFT code, r²SCAN single point, 2 runs (12 atoms): 15 s (3×3×3 k-mesh) and 36 s (100 k-points) on 4 vCPUs (AMD EPYC).", "Our DFT code, r²SCAN single point with band energies, 3 runs (12 atoms, 3×3×3 k-mesh): from 11 s (bands at 47 k-points) to 21 s (bands at 75 k-points) on 16 vCPUs (AMD EPYC), summing to 43 s.", "Our DFT code, HSE06 single point with band energies (12 atoms, 3×3×3 k-mesh, bands at 3 k-points): 3.8 min on 16 vCPUs (Intel Xeon).", "Our DFT code, r²SCAN single point with band energies (12 atoms, 36 k-points, bands at 4 k-points): 29 s on 4 vCPUs (Intel Xeon).", "Our DFT code, r²SCAN DFPT Γ-point phonons, permittivity and Born charges with their ground state (12 atoms, 32 k-points, further k-points of its own for the field's response): 98 s on 16 vCPUs (Intel Xeon).", "pydefect, finite-size charge corrections, 13 runs: 2 to 4 s each on 4 vCPUs, summing to 33 s.", "Its runs, timed or not, include those on the perfect crystal, and any on an element, but not those behind its hull of competing phases."]}}